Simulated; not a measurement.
{"material": "amorphous Hf₈₃La₁₂Al₅ oxide", "family": "amorphous high-κ oxides", "design": {"base": "Hf", "second": "La", "second_percent": 12, "third": "Al", "third_percent": 5, "fourth": null, "fourth_percent": 0, "nitrogen": 0}, "nominal_atomic_percent": {"Al": 1.72, "Hf": 28.47, "La": 4.12, "O": 65.69}, "method": "The learned potential PET-MAD-S 1.6 cooled 6 melts of about 101 atoms (starting temperature 4400 to 4500 K) at 96 to 99 K/ps, with its pressure corrected to DFT's, to 45% of their starting temperature, and then to 300 K in a few ps. r²SCAN+rVV10 then relaxed each glass's atoms and volume at 0 K. Springs kept the hot anions from pairing. So fast a quench leaves more disorder than a real glass has, and the composition may really crystallise or unmix. VASP then calculated the cells in r²SCAN+rVV10 at one k-point, without spin. A cell counts as relaxed if no force is over 0.15 eV/Å. A learned potential proposes how the ions follow a strain or a field, and directions in which it slides are pinned. That can leave one cell's modulus a fifth too high. The moduli are Voigt's averages, an upper bound. Neighbours are counted within 1.32 times the cation's usual distance to its three nearest anions, and their means are over the cations. The mean bond length averages each kind of bond's median. The formation energy is from the elements' crystals and molecules, whose runs had their own cutoff and k-meshes, with no correction. The electrons' responses are plain r²SCAN's. The spectrum is of independent electrons on a finer mesh, with the empty bands raised by HSE06's shift. Tauc's line is fitted where α is 30,000 to 200,000 per cm, and no gap is given where it ends well below the cells' lowest transitions. The index is at 633 nm, from ε∞ in a finite field, with that spectrum's dispersion.", "check_against_measurements": {"summary": "Against measurements on dense films and bulk glasses of oxides and oxynitrides, this method's mean error, and its root-mean-square error in a change, were: density 1% low and 5% (45 cases); Young's modulus 18% low and 21% (29 cases); index 1% high and 3% (34 cases); dielectric constant κ 3% low and 37% (76 cases); Tauc gap 13% low and 23% (31 cases, and 1 with no value). Over amorphous materials of all sorts, they were 1% high and 2% for 50 bond lengths, and 1% high and 13% for 53 coordination numbers. No formation energy or thermal conductivity was compared.", "properties": {"density": {"bar": "met", "least_change_taken_as_resolved": "12%"}, "Young's modulus": {"bar": "missed, with an error in a change of 21% (23% among films), against a bar of 11% and 64% for predicting no change", "least_change_taken_as_resolved": "26%"}, "refractive index": {"bar": "missed, with an error in a change of 4.1% among films, against a bar of 3.5% and 19% for predicting no change", "least_change_taken_as_resolved": "7%"}, "dielectric constant κ": {"bar": "missed, with an error in a change of 37% (45% among films), against a bar of 15% and 90% for predicting no change", "least_change_taken_as_resolved": "57%"}, "Tauc gap": {"bar": "missed, with an error in a change of 23%, against a bar of 9% and 39% for predicting no change", "least_change_taken_as_resolved": "26%"}, "mean bond length": {"bar": "missed, with an error in a change of 2.7% among films, against a bar of 2% and 22% for predicting no change", "least_change_taken_as_resolved": "4%"}, "mean coordination number": {"bar": "missed, with an error in a change of 13% (15% among films), against a bar of 10% and 69% for predicting no change", "least_change_taken_as_resolved": "17%"}}}, "density_g_per_cm3": {"mean": 8.805, "standard_error": 0.089, "cells": 6}, "youngs_modulus_gpa": {"mean": 139.643, "standard_error": 5.508, "cells": 6}, "refractive_index": {"mean": 2.065, "standard_error": 0.011, "cells": 4}, "static_dielectric_constant": {"mean": 19.366, "standard_error": 1.673, "cells": 4}, "tauc_gap_ev": {"mean": 5.481, "standard_error": 0.062, "cells": 4}, "mean_coordination": {"mean": 6.466, "standard_error": 0.076, "cells": 6}, "mean_bond_length_angstrom": {"mean": 2.156, "standard_error": 0.006, "cells": 6}, "formation_energy_ev_per_atom": {"mean": -3.726, "standard_error": 0.003, "cells": 6}, "reuss_lower_bound_on_youngs_modulus_gpa": 126.11, "neighbours": {"Al": {"O": {"number": 4.727, "median_distance_angstrom": 1.823}}, "Hf": {"O": {"number": 6.419, "median_distance_angstrom": 2.109}}, "La": {"O": {"number": 7.56, "median_distance_angstrom": 2.523}}, "O": {"Al": {"number": 0.131, "median_distance_angstrom": 1.823}, "Hf": {"number": 2.774, "median_distance_angstrom": 2.109}, "La": {"number": 0.475, "median_distance_angstrom": 2.523}}}, "spectrum": {"note": "Near and below the gap it includes the defect states that so fast a quench leaves.", "photon_energy_ev": [4.5, 5.0, 5.5, 6.0, 6.5, 7.0, 7.5, 8.0, 8.5], "epsilon_2": [0.0, 0.0, 0.048, 0.36, 1.26, 2.683, 4.06, 4.839, 5.175]}, "notes_on_the_results": {"remarks": ["HSE06's highest filled and lowest empty levels at Γ, which may be a defect's, lie 5.57, 5.17, 5.18, 5.20 eV apart in the cells. It puts the six levels on each side of the gap 1.13 eV further apart, on average, than r²SCAN does.", "Tauc's line is fitted to the cells' mean r²SCAN spectrum of independent electrons, raised by that much, where α is 30,000 to 200,000 cm⁻¹. α first reaches 10,000 cm⁻¹ at 5.65 eV and 100,000 cm⁻¹ at 6.30 eV.", "The cells' own indices are 2.036, 2.064, 2.090, 2.069, and those cells' mean density is 8.771 g/cm³."]}, "run_times": ["melt and quench on the learned potential PET-MAD-S 1.6 (with VASP's single points, to correct its pressure), 6 runs (99 to 102 atoms): 7,175 to 9,389 s each on 4 vCPUs (AMD EPYC, Intel Xeon).", "r²SCAN+rVV10 relaxation in VASP, 6 runs (99 to 102 atoms): 405 to 2,975 s each on 16 vCPUs (AMD EPYC, Intel Xeon).", "r²SCAN response to a field in VASP, 4 runs (99 to 102 atoms): 2,500 to 3,581 s each on 16 vCPUs (AMD EPYC).", "r²SCAN+rVV10 force constants in VASP, 4 runs (99 to 102 atoms): 1,033 to 2,432 s each on 16 vCPUs (AMD EPYC).", "r²SCAN+rVV10 elastic constants in VASP, 6 runs (99 to 102 atoms): 1,447 to 4,260 s each on 16 vCPUs (AMD EPYC, Intel Xeon).", "HSE06 levels in VASP, 4 runs (99 to 102 atoms): 235 to 477 s each on 16 vCPUs (AMD EPYC, Intel Xeon).", "r²SCAN optical spectrum in VASP, 4 runs (99 to 102 atoms): 924 to 1,532 s each on 16 vCPUs (AMD EPYC)."]}